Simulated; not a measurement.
{"material": "amorphous SiO₂/largely crystalline HfO₂ with an oxide layer of 50% C and 50% Ca", "family": "dipole layers between amorphous silica and largely crystalline hafnia", "design": {"dopant": "C", "codopant": "Ca", "share": 50}, "added_cations_1e14_per_cm2": {"C": 3.63, "Ca": 3.63}, "method": "Learned potentials made this structure. NEP89 quenched the two films, and PET-MAD relaxed them, and then, with every mass set to 25 u, melted the middle of the stack at 5000 K, held it at 3200 K for 4.5 ps, cooled it to 1400 K in 9 ps and then to 100 K, and relaxed it. r²SCAN at 500 eV (PAW, Γ point, dipole correction) then relaxed it for up to 12 steps, towards 0.12 eV/Å. Atoms tagged 0 stayed where the potentials put them, and those tagged 2 moved as one body. The undoped stacks' and crystalline oxides' values were calculated beforehand in the DFT code, with the same PAW files. A threshold shift is the vacuum step of a blank, which is the same stack with a layer of HfO₂, less this stack's. In trials with C alone, no chain of bonds joined the silica to the hafnia in 12 of 16 cells. The shift of such a cell is that of two separate faces with the oxide between them, and not of a bonded gate stack. About half of the carbon was free CO₂.", "check_against_measurements": "This method missed its check: for six elements, differences between mean shifts were 0.32 V off, where 0.25 was allowed and predicting no change gives 0.44. That supports a large change's direction, and not its size. The other quantities are unchecked. No measured shift was compared for C. No measured shift was compared for Ca.", "limits": "There is no silicon channel, gate metal or fixed charge, and the layer was put at the interface by hand. The potentials have no explicit long-range electrostatics. PET-MAD's energies favour large dipoles more than r²SCAN's do, so it probably exaggerates differences between layers. The slab's free faces can set its gap. The melt's height is fixed by an assumed volume for each oxide, which the added thickness mostly repeats.", "note": "This is one small glass. Its step scatters from glass to glass by 0.6 to 1.2 V, depending on the layer, so only the mean of many is a prediction. A state's shares are as the DFT code divides it among the atoms, and another division would give other shares.", "zero_of_the_shifts": "The blank only adds HfO₂ to HfO₂, which should shift nothing, yet its vacuum step lies 0.26 ± 0.05 V from that of the stack with no layer, for an unknown cause. So the zero of these shifts is unsure by about that much, and those from the blank were mostly more negative than the measured ones.", "threshold_shift_of_all_cells_V": {"mean": -0.777, "standard_error": 0.092, "cells": 124, "mean_from_the_stack_with_no_layer": -0.517}, "r2SCAN": {"vacuum_step_hafnia_less_silica_eV": -1.875, "slab_gap_eV": 3.563, "highest_filled_state_shares": {"O": 0.94, "Si": 0.04, "Hf": 0.01, "Ca": 0.01, "C": 0.0}, "lowest_empty_state_shares": {"O": 0.39, "Si": 0.0, "Hf": 0.61, "Ca": 0.0, "C": 0.0}, "threshold_shift_V": 0.899, "largest_force_left_eV_per_angstrom": 0.066, "dopants": {"C": {"effective_coordination_number": 2.44, "oxygen_bond_angstrom": 1.22, "share_of_its_oxygens_on_Si": 0.0, "share_of_its_oxygens_on_Hf": 0.5}, "Ca": {"effective_coordination_number": 5.17, "oxygen_bond_angstrom": 2.379, "share_of_its_oxygens_on_Si": 0.14, "share_of_its_oxygens_on_Hf": 0.77}}, "Si_O_Si_bridges": 47, "oxygens_on_one_Si": 2, "O_O_bonds": 0}, "structure_from_the_learned_potentials": {"cell_angstrom": [10.5, 10.5, 30.0], "elements": "O O O O O O Si O Si Si Si O O O O O Si Si Si O O O O O O Si Si Si O O O Si O O O O Si O O O O Si O O O O Si Si O O Si Si O O Si O O O O O Si Si Si Si O O O Si O O O Si O O Hf O O Hf O Hf O O O Hf O Hf O O O O Hf O Hf Hf Hf Hf O O O O O O Hf O O O Hf O Hf O O O O Hf O O Hf Hf O O O Hf O O Hf O Hf O O O Hf Hf O O O Hf Hf O O O O Hf O O O Ca O O O O O O O O C C Ca Ca C O O Ca O C", "tags": "10111001101101000101001001100010000101111001000010001111001111100101010121112212222122111221211121121122211112112222121221122112211122122111222111111111111111111111", "positions_angstrom": [[8.045, 2.56, 10.185], [5.072, 6.774, 6.71], [5.907, 5.747, 9.884], [8.177, 4.332, 12.064], [0.941, 8.259, 12.22], [7.881, 7.636, 6.373], [1.552, 8.604, 6.716], [6.152, 8.346, 10.952], [4.338, 5.344, 9.985], [4.148, 9.952, 6.548], [8.944, 0.232, 13.135], [3.854, 6.359, 11.18], [2.979, 3.093, 6.618], [3.778, 1.99, 12.584], [3.766, 5.393, 8.44], [9.77, 1.144, 8.805], [4.413, 2.364, 6.849], [6.732, 9.806, 11.344], [8.202, 1.289, 9.209], [4.131, 3.838, 10.567], [1.189, 4.68, 8.199], [5.832, 3.13, 6.541], [2.613, 10.171, 12.409], [2.469, 7.542, 7.58], [9.342, 5.638, 5.652], [0.934, 6.709, 11.817], [3.966, 0.479, 12.025], [9.357, 4.074, 6.099], [6.7, 7.83, 8.565], [0.802, 9.751, 7.579], [1.091, 6.541, 10.189], [0.252, 5.694, 9.06], [4.373, 0.968, 6.001], [9.897, 6.681, 8.06], [2.63, 5.498, 6.117], [8.113, 6.712, 10.65], [3.447, 0.871, 9.002], [10.49, 0.19, 12.581], [0.837, 9.953, 10.23], [6.107, 2.845, 11.987], [9.989, 6.123, 12.293], [7.42, 2.819, 6.821], [1.883, 1.278, 8.819], [4.245, 4.508, 13.069], [0.444, 3.66, 6.011], [4.423, 2.023, 8.438], [1.805, 4.212, 6.743], [0.62, 0.262, 8.819], [8.029, 9.629, 12.299], [3.784, 10.035, 8.141], [9.432, 7.019, 6.52], [6.34, 7.835, 6.987], [5.496, 10.442, 12.244], [9.747, 4.815, 9.982], [6.7, 7.148, 10.016], [1.967, 5.882, 12.742], [8.34, 2.939, 5.413], [7.462, 1.465, 7.754], [4.106, 6.901, 13.998], [3.915, 0.54, 10.444], [4.571, 3.3, 12.055], [8.95, 5.464, 11.235], [3.612, 6.011, 12.797], [3.541, 6.37, 7.166], [8.438, 3.956, 7.497], [7.349, 0.109, 10.018], [2.795, 9.296, 5.843], [7.687, 2.822, 11.743], [5.598, 9.187, 6.423], [8.844, 10.291, 14.64], [0.24, 7.899, 5.976], [1.113, 9.815, 11.836], [7.81, 3.105, 22.569], [1.637, 4.732, 20.777], [0.59, 5.811, 17.021], [6.768, 4.519, 20.166], [7.809, 10.106, 22.57], [3.971, 1.352, 23.066], [10.055, 10.411, 18.906], [1.306, 6.6, 24.161], [7.854, 1.354, 24.526], [10.338, 6.602, 22.767], [10.337, 3.102, 22.769], [2.98, 4.888, 19.145], [2.601, 4.851, 24.537], [1.306, 3.1, 24.162], [4.919, 10.041, 18.829], [2.226, 9.649, 19.628], [6.805, 1.628, 20.264], [7.853, 4.853, 24.524], [6.56, 3.1, 24.156], [2.251, 6.92, 19.677], [9.223, 4.852, 23.054], [0.418, 3.167, 20.313], [5.384, 3.077, 20.535], [8.508, 1.206, 19.151], [0.16, 1.351, 24.582], [2.586, 5.666, 17.245], [10.202, 8.346, 20.908], [5.414, 1.35, 24.587], [4.859, 8.347, 20.864], [9.109, 2.689, 15.447], [1.306, 10.1, 24.162], [0.159, 4.852, 24.583], [2.56, 6.604, 22.58], [4.361, 4.912, 20.97], [3.572, 8.33, 19.123], [6.914, 5.201, 17.336], [5.856, 10.304, 20.618], [10.336, 10.101, 22.771], [9.569, 1.329, 21.0], [4.247, 3.263, 18.948], [5.084, 10.101, 22.774], [6.56, 6.6, 24.155], [2.601, 1.354, 24.538], [5.413, 8.35, 24.587], [5.875, 6.414, 20.483], [9.224, 1.351, 23.054], [3.551, 8.5, 17.03], [2.558, 3.106, 22.579], [7.811, 6.605, 22.569], [8.409, 5.04, 19.093], [1.485, 3.575, 18.6], [2.601, 8.353, 24.536], [3.973, 8.351, 23.064], [7.602, 6.854, 19.606], [6.536, 9.999, 17.397], [5.413, 4.851, 24.587], [7.852, 8.352, 24.524], [6.82, 2.625, 15.104], [0.586, 10.291, 20.6], [0.594, 6.48, 20.736], [0.159, 8.35, 24.584], [5.084, 3.101, 22.774], [4.407, 1.262, 20.964], [6.56, 10.1, 24.156], [9.224, 8.351, 23.054], [2.982, 0.157, 16.73], [0.056, 7.47, 16.396], [7.41, 9.807, 19.388], [5.085, 6.6, 22.772], [3.971, 4.85, 23.066], [2.558, 10.107, 22.58], [9.556, 4.948, 20.929], [10.267, 6.208, 18.865], [2.953, 1.33, 18.752], [4.961, 9.888, 16.025], [9.043, 5.074, 16.966], [9.247, 3.119, 19.038], [8.379, 1.723, 12.699], [1.545, 1.564, 20.473], [7.707, 5.977, 15.369], [7.548, 1.135, 17.411], [4.726, 6.525, 18.874], [0.705, 3.927, 14.157], [7.964, 2.623, 15.281], [4.537, 6.496, 16.091], [8.841, 8.141, 15.046], [7.837, 5.444, 16.476], [0.686, 3.226, 13.254], [0.731, 4.63, 15.093], [9.13, 8.333, 18.562], [7.624, 8.527, 16.888], [3.791, 9.742, 16.563]]}, "structure_after_r2SCAN": {"cell_angstrom": [10.5, 10.5, 30.0], "elements": "O O O O O O Si O Si Si Si O O O O O Si Si Si O O O O O O Si Si Si O O O Si O O O O Si O O O O Si O O O O Si Si O O Si Si O O Si O O O O O Si Si Si Si O O O Si O O O Si O O Hf O O Hf O Hf O O O Hf O Hf O O O O Hf O Hf Hf Hf Hf O O O O O O Hf O O O Hf O Hf O O O O Hf O O Hf Hf O O O Hf O O Hf O Hf O O O Hf Hf O O O Hf Hf O O O O Hf O O O Ca O O O O O O O O C C Ca Ca C O O Ca O C", "tags": "10111001101101000101001001100010000101111001000010001111001111100101010121112212222122111221211121121122211112112222121221122112211122122111222111111111111111111111", "positions_angstrom": [[7.991, 2.616, 10.095], [5.072, 6.774, 6.71], [5.921, 5.762, 9.922], [8.081, 4.416, 11.994], [0.804, 8.325, 12.225], [7.881, 7.636, 6.373], [1.552, 8.604, 6.716], [6.211, 8.365, 10.989], [4.342, 5.361, 9.966], [4.148, 9.952, 6.548], [8.959, 0.439, 13.11], [3.818, 6.413, 11.093], [2.979, 3.093, 6.618], [3.745, 2.022, 12.573], [3.766, 5.393, 8.44], [9.77, 1.144, 8.805], [4.413, 2.364, 6.849], [6.747, 9.838, 11.394], [8.202, 1.289, 9.209], [4.074, 3.865, 10.539], [1.189, 4.68, 8.199], [5.832, 3.13, 6.541], [2.588, 10.186, 12.4], [2.469, 7.542, 7.58], [9.342, 5.638, 5.652], [0.901, 6.776, 11.815], [3.948, 0.504, 12.03], [9.357, 4.074, 6.099], [6.7, 7.83, 8.565], [0.802, 9.751, 7.579], [1.059, 6.574, 10.192], [0.252, 5.694, 9.06], [4.373, 0.968, 6.001], [9.897, 6.681, 8.06], [2.63, 5.498, 6.117], [8.164, 6.765, 10.604], [3.447, 0.871, 9.002], [10.473, 0.316, 12.501], [0.839, 9.947, 10.216], [6.041, 2.881, 11.896], [9.99, 6.11, 12.293], [7.42, 2.819, 6.821], [1.883, 1.278, 8.819], [4.195, 4.581, 13.012], [0.444, 3.66, 6.011], [4.423, 2.023, 8.438], [1.805, 4.212, 6.743], [0.62, 0.262, 8.819], [8.02, 9.715, 12.413], [3.784, 10.035, 8.141], [9.432, 7.019, 6.52], [6.34, 7.835, 6.987], [5.483, 10.467, 12.253], [9.756, 4.806, 9.98], [6.719, 7.169, 10.024], [1.984, 6.026, 12.743], [8.34, 2.939, 5.413], [7.462, 1.465, 7.754], [4.229, 7.075, 13.795], [3.913, 0.549, 10.448], [4.511, 3.344, 12.03], [8.954, 5.496, 11.205], [3.633, 6.11, 12.716], [3.541, 6.37, 7.166], [8.438, 3.956, 7.497], [7.399, 0.12, 10.074], [2.795, 9.296, 5.843], [7.611, 2.914, 11.633], [5.598, 9.187, 6.423], [8.868, 10.63, 14.64], [0.24, 7.899, 5.976], [1.083, 9.864, 11.826], [7.762, 3.703, 22.093], [1.543, 5.319, 20.326], [0.526, 6.268, 16.576], [6.686, 5.115, 19.762], [7.762, 10.704, 22.094], [3.924, 1.949, 22.59], [9.966, 10.975, 18.421], [1.258, 7.198, 23.686], [7.806, 1.951, 24.05], [10.29, 7.2, 22.292], [10.289, 3.7, 22.294], [2.886, 5.481, 18.705], [2.553, 5.449, 24.062], [1.258, 3.698, 23.686], [4.828, 10.662, 18.342], [2.141, 10.237, 19.125], [6.712, 2.229, 19.75], [7.805, 5.45, 24.049], [6.513, 3.698, 23.68], [2.202, 7.525, 19.259], [9.176, 5.449, 22.578], [0.325, 3.749, 19.841], [5.293, 3.669, 20.061], [8.419, 1.78, 18.649], [0.112, 1.948, 24.106], [2.514, 6.279, 16.849], [10.121, 8.942, 20.434], [5.366, 1.948, 24.111], [4.775, 8.951, 20.382], [8.75, 3.315, 15.04], [1.259, 10.698, 23.686], [0.112, 5.45, 24.108], [2.512, 7.202, 22.104], [4.275, 5.509, 20.501], [3.495, 8.925, 18.633], [6.757, 5.6, 16.981], [5.772, 10.905, 20.122], [10.288, 10.698, 22.295], [9.502, 1.921, 20.516], [4.141, 3.854, 18.484], [5.036, 10.698, 22.298], [6.512, 7.197, 23.679], [2.553, 1.952, 24.063], [5.365, 8.947, 24.111], [5.797, 7.004, 20.026], [9.176, 1.949, 22.578], [3.597, 9.058, 16.556], [2.511, 3.703, 22.103], [7.763, 7.202, 22.093], [8.324, 5.615, 18.679], [1.344, 4.222, 18.116], [2.553, 8.951, 24.06], [3.925, 8.948, 22.589], [7.521, 7.435, 19.15], [6.438, 10.525, 16.904], [5.366, 5.448, 24.111], [7.805, 8.95, 24.048], [6.457, 3.1, 14.759], [0.503, 10.88, 20.1], [0.527, 7.082, 20.257], [0.111, 8.947, 24.108], [5.037, 3.698, 22.298], [4.332, 1.861, 20.497], [6.513, 10.697, 23.68], [9.176, 8.948, 22.578], [2.839, 0.65, 16.232], [-0.058, 7.856, 15.841], [7.319, 10.384, 18.906], [5.037, 7.198, 22.297], [3.924, 5.448, 22.59], [2.511, 10.704, 22.104], [9.479, 5.535, 20.469], [10.199, 6.791, 18.401], [2.872, 1.898, 18.222], [4.872, 10.556, 15.526], [8.883, 5.656, 16.55], [9.147, 3.697, 18.574], [8.343, 1.847, 12.583], [1.472, 2.158, 19.944], [7.411, 6.376, 14.984], [7.478, 1.648, 16.922], [4.671, 7.114, 18.405], [0.679, 4.033, 14.008], [7.604, 3.176, 14.915], [4.744, 6.948, 15.887], [8.62, 8.433, 14.615], [7.651, 5.887, 16.098], [0.658, 3.337, 13.099], [0.717, 4.703, 14.968], [9.031, 8.892, 18.056], [7.359, 8.91, 16.472], [3.722, 10.306, 16.069]]}, "run_times": ["melt and quench of 2 cells with the learned potential PET-MAD, 64 runs (164 atoms): 2,156 to 4,932 s each on 4 vCPUs (AMD EPYC, Intel Xeon).", "r²SCAN relaxation, 125 runs (164 atoms): 141 to 1,114 s each on 16 vCPUs (AMD EPYC, Intel Xeon).", "HSE06 single point, 4 runs (164 atoms): 451 to 696 s each on 16 vCPUs (AMD EPYC)."]}